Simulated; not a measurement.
{"formula": "SrP8N14", "space_group": "Cmcm", "property": "spin–orbit splittings at the band edges", "method": {"name": "r²SCAN with spin–orbit coupling", "program": "dft", "known_error": "In our tests on 11 semiconductors with no atom heavier than tellurium, r²SCAN's split-off energies were typically 5% under the measured ones (in Carrier and Wei, arXiv:cond-mat/0403409), while its gaps are usually too narrow, and its spin splittings have had only one test against measurement (Sakano et al., arXiv:1205.3005)."}, "notes": ["The bands, and so the gap, were made self-consistent with spin–orbit coupling, with no atom moved.", "The crystal has an inversion, which with time reversal keeps every level twofold, so no band's spins are split.", "The remaining notes are on the crystal's structure and ground state.", "The gap in r²SCAN is typically 20 to 30% too narrow, by our tests."], "structure": {"cell": {"a": 8.62, "b": 5.121, "c": 24.476}, "sites": [["Sr", "4a", 0, 0, 0], ["P", "16h", 0.1658, 0.2185, 0.1889], ["P", "16h", 0.1728, 0.4739, 0.5895], ["N", "8f", 0, 0.1247, 0.1706], ["N", "8f", 0, 0.3811, 0.5759], ["N", "8g", 0.2072, 0.2499, 0.25], ["N", "16h", 0.207, 0.2387, 0.0658], ["N", "16h", 0.2069, 0.4928, 0.6587]], "relaxed_in": "r²SCAN", "starting_structure": "a calculated one from the Open Quantum Materials Database"}, "values": {"r²SCAN_gap_without_the_coupling_eV": 4.68, "r²SCAN_gap_with_the_coupling_eV": 4.68, "valence_top_at": "Γ", "conduction_bottom_at": "Γ", "valence_spin_splitting_meV": 0, "valence_spin_splitting_coefficient_α_eV_Å": 0, "conduction_spin_splitting_meV": 0, "conduction_spin_splitting_coefficient_α_eV_Å": 0}, "ground_state": {"method": "r²SCAN", "program": "dft", "energy_above_hull_meV_per_atom": 0, "magnetic_order": "none"}, "notes_on_the_results": {"notes": ["Without the coupling, neither edge is a threefold level that lies clear of the other bands, so no split-off energy is given."]}, "run_times": {"this_property": ["r²SCAN+SOC single point with band energies (46 atoms, 21 k-points, with a search for the band edges over many further k-points): 51 s on 16 vCPUs (AMD EPYC)."]}}